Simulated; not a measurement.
{"formula": "Al2SbAs", "space_group": "P-4m2", "property": "a dopant's or impurity's charge states, levels and formation energy", "of": {"defect": "interstitial Fe"}, "series": ["Guests between the atoms in Al2SbAs (P-4m2)", "Fe between the atoms in different crystals"], "results": {"r²SCAN+rVV10": {"method": {"name": "r²SCAN+rVV10 supercell at one k-point, searched from several starting structures in PBEsol, corrected for its size, and set against HSE06's band edges, with the energies of the states that are stable or nearly so from a larger supercell of 96 atoms at four k-points", "program": "VASP 6.6.1 for the supercells and the alignment of the band edges, and our DFT code for the host's permittivities, gap in HSE06 and competing phases, with our own scripts for the search, the relaxations and the size correction", "known_error": "As it's run here, against 10 measured levels of interstitials (all in Si or Ge), this method was 0.08 eV off on average, or 7% of the gap (18% at worst), where guessing mid-gap is 27% off. Any that it didn't find in the gap (2) count as at its edge. That passed our mark. The tests of the method as it's run here weren't blind: the calculation, and our rules for which values count, were refined after results on those cases had been seen, though nothing was fitted to them. Formation energies were checked only for 8 interstitial 3d metals in Si, and were 0.43 eV (16%) from measured ones on average, and mostly too low.", "formation_energies": "They are VASP's, all lowered by 0.01 eV, which is our DFT code's difference from it on single points at a charge of +1, each with its own elements. That is because VASP's PAW files here are lighter."}, "values": {"host_band_gap_in_HSE06_eV": 1.33, "stable_charges": [1, 0], "transition_levels": [{"charges": "+1/0", "above_valence_band_eV": 1.12, "below_conduction_band_eV": 0.21}], "formation_energy_with_fermi_level_at_valence_band_top_eV": {"+2": 1.17, "+1": 1.14, "0": 2.25, "-1": 4.03}, "formation_energy_with_fermi_level_in_mid_gap_eV": 1.8, "growth_for_these_energies": {"favours_the_defect": "most", "chemical_potentials_from_elements_at_0_K_eV": {"Fe": -0.1}, "in_equilibrium_with": ["the phases into which the crystal would decompose, in its place", "elemental Sb", "solid Fe₂Al from Alexandria", "solid AlSb from the Materials Project"]}, "unpaired_electrons": {"+1": 3, "0": 2}, "capture_of_a_carrier": {"check_of_the_relaxation_energy": {"method": "r²SCAN+rVV10 in VASP, on its own structures, corrected for each cell's size", "in_the_first_supercell_at_one_k_point_eV": 0.17, "in_96_atoms_with_four_k_points_eV": 0.16}, "charge_before": 0, "captures": "hole", "zero_phonon_line_eV": 1.12, "relaxation_energy_eV": 0.17, "mean_phonon_energy_meV": 33, "huang_rhys_factor": 5.0, "classical_barrier_to_nonradiative_capture_eV": 1.38, "emission_peak_if_radiative_eV": 0.95, "emission_width_at_300_K_eV": 0.23}}, "bader_charges": {"method": "Bader's partition of r²SCAN+rVV10's density in our DFT code, on VASP's structures and spins, in units of e. They are usually much smaller than formal charges.", "by_the_cell's_charge": {"+1": {"guest": 0.3, "nearest_neighbours": [{"element": "Al", "count": 4, "mean_charge": 1.95, "in_the_perfect_crystal": 1.99}, {"element": "Sb", "count": 4, "mean_charge": -1.83, "in_the_perfect_crystal": -1.91}, {"element": "As", "count": 2, "mean_charge": -2.01, "in_the_perfect_crystal": -2.06}]}, "0": {"guest": -0.02, "nearest_neighbours": [{"element": "Al", "count": 4, "mean_charge": 1.95, "in_the_perfect_crystal": 1.99}, {"element": "Sb", "count": 4, "mean_charge": -1.87, "in_the_perfect_crystal": -1.91}, {"element": "As", "count": 2, "mean_charge": -2.04, "in_the_perfect_crystal": -2.06}]}}}, "second_code": {"method": "Our DFT code repeated the stable states in r²SCAN+rVV10 as single points on VASP's structures and spins, with its own PAW files and its own energies of the elements. It then searched each for a lower electronic state, with the spin free and the atoms held. The structures, the band edges, any change in a larger supercell and any hydrogen-like estimate are taken from the first calculation, so those aren't checked.", "levels_above_valence_band": {"(+1/0)": {"VASP_eV": 1.12, "dft_eV": 1.15, "difference_as_percent_of_the_gap": 2.2}}, "formation_energy_from_the_elements_in_mid_gap": {"VASP_eV": 1.71, "dft_eV": 1.7, "difference_as_percent": -0.6}, "search_by_charge": {"+1": "It found no state more than 0.05 eV lower.", "0": "It found no state more than 0.05 eV lower."}}}, "HSE06": {"method": {"name": "HSE06 supercell at one k-point, with the atoms relaxed from where r²SCAN+rVV10 left them after a search in PBEsol, and corrected for its size, with r²SCAN+rVV10's changes of energy in a larger supercell of 96 atoms at four k-points", "program": "Our DFT code, after the semilocal runs in VASP 6.6.1, with our own scripts for the search, the relaxations and the size correction", "known_error": "As it's run here, against 9 measured levels of interstitials (all in Si or Ge), this method was 0.13 eV off on average, or 12% of the gap (28% at worst), where guessing mid-gap is 26% off. Any that it didn't find in the gap (2) count as at its edge. That missed our pass mark, since it lacked over a fifth of the levels. It gave no value for 1 more. The tests of the method as it's run here weren't blind: the calculation, and our rules for which values count, were refined after results on those cases had been seen, though nothing was fitted to them."}, "values": {"host_band_gap_eV": 1.34, "stable_charges": [1, 0], "further_charges_may_be_stable": true, "transition_levels": [{"charges": "+1/0", "above_valence_band_eV": null, "below_conduction_band_eV": null}]}}, "DD-RSH-CAM": {"method": {"name": "DD-RSH-CAM supercell at one k-point, with the atoms relaxed from where r²SCAN+rVV10 left them after a search in PBEsol, and corrected for its size, with r²SCAN+rVV10's changes of energy in a larger supercell of 96 atoms at four k-points", "program": "Our DFT code, after the semilocal runs in VASP 6.6.1, with our own scripts for the search, the relaxations and the size correction", "known_error": "As it's run here, against 9 measured levels of interstitials (all in Si or Ge), this method was 0.23 eV off on average, or 20% of the gap (54% at worst), and mostly too high, where guessing mid-gap is 26% off. Any that it didn't find in the gap (2) count as at its edge. That missed our pass mark, since it lacked over a fifth of the levels. It gave no value for 1 more. The tests of the method as it's run here weren't blind: the calculation, and our rules for which values count, were refined after results on those cases had been seen, though nothing was fitted to them."}, "values": {"host_band_gap_eV": 1.42, "stable_charges": [2, 1, 0], "further_charges_may_be_stable": true, "transition_levels": [{"charges": "+2/+1", "above_valence_band_eV": 0.8, "below_conduction_band_eV": 0.62}, {"charges": "+1/0", "above_valence_band_eV": null, "below_conduction_band_eV": null}], "capture_of_a_carrier": {"check_of_the_relaxation_energy": {"method": "r²SCAN+rVV10 in VASP, on its own structures, corrected for each cell's size", "in_the_first_supercell_at_one_k_point_eV": 0.11, "in_96_atoms_with_four_k_points_eV": 0.07, "note": "With those four the defect's level is a partly filled band, which can hide a real Jahn–Teller distortion, so that cell's value may itself be too low."}, "charge_before": 1, "captures": "hole", "zero_phonon_line_eV": 0.8, "relaxation_energy_eV": 0.17, "mean_phonon_energy_meV": 37, "huang_rhys_factor": 4.7, "classical_barrier_to_nonradiative_capture_eV": 0.57, "emission_peak_if_radiative_eV": 0.63, "emission_width_at_300_K_eV": 0.24}}}}, "agreement": "The functionals r²SCAN+rVV10, HSE06 and DD-RSH-CAM agree that this defect can turn positive (a donor level), but not on its charges: in r²SCAN+rVV10 and HSE06 it is stable at a charge of +1 and 0; in DD-RSH-CAM at +2, +1 and 0. A level counts here however deep it is, and needn't dope the crystal. Further charges may be stable in HSE06 and DD-RSH-CAM. No level has a value in two of them. Levels that aren't settled in HSE06 and DD-RSH-CAM are left out of this comparison, and may differ more. These results aren't independent: the hybrids start from r²SCAN+rVV10's structures and spins, or from each other's, and try no other charge, and r²SCAN+rVV10 takes HSE06's band edges.", "formation_energy_from_the_elements_in_mid_gap": {"about": "The guest comes from its element at 0 K, and any atom that it replaces returns to its own, so no compound limits their chemical potentials. The Fermi level is in the middle of HSE06's gap, and each method has its own lowest charge there. The elements have r²SCAN's structures and magnetic orders in each method, but for weak moments and moves worth under 0.05 eV, and any change that r²SCAN found in a larger supercell is added in each. Unless it's noted otherwise, the r²SCAN and rev-vdW-DF2 values are VASP's, shifted by our DFT code's difference from it on single points in r²SCAN. The HSE06 value comes from the same code and supercells as its levels, with no dispersion forces. The rev-vdW-DF2 value comes from single points in VASP on r²SCAN's structures and spins, at each charge within 0.5 eV of the lowest in r²SCAN. HSE06's and rev-vdW-DF2's formation energies haven't been checked against measurements.", "r²SCAN+rVV10": {"program": "VASP, shifted towards our DFT code", "charge": 1, "energy_eV": 1.7}, "HSE06": {"no_value": "It isn't settled in this method."}, "rev-vdW-DF2": {"program": "VASP, shifted towards our DFT code", "charge": 1, "energy_eV": 1.91}, "agreement": {"on_the_sign": "they agree", "spread_eV": 0.21, "spread_as_percent_of_the_mean_size": 12}}, "explaining_quantities": {"about": "These are for the first supercell, and the charges that came out stable, except those whose energy is only an estimate. Each functional relaxes from the last one's structure, and stops once it's predicted to gain under 8 meV more (16 in r²SCAN, after its first step), so distances may be a few hundredths of an Å off its own minimum, or still the last one's. One k-point can split bonds that should be equal, by as much as 6% for a soft centre in a narrow gap, and so a splitting of that size doesn't show a real distortion. A guest's move off its site may be false too. Orbitals are Kohn–Sham ones at the supercell's one k-point, which misses the band edges, and count from that functional's own valence-band top with no correction for the cell's charge, so they aren't transition levels. The nearest atoms needn't all be bonded.", "host_band_edges_on_r²SCAN+rVV10's_structure_with_the_mean_potentials_aligned": {"r²SCAN+rVV10": {"valence_band_top_eV": 0.0, "conduction_band_bottom_eV": 1.02}, "HSE06": {"valence_band_top_eV": -0.25, "conduction_band_bottom_eV": 1.08}}, "host_static_permittivity_in_r²SCAN_principal_values": [11.1, 11.1, 11.2], "r²SCAN+rVV10": {"moments_and_shares": "within VASP's atomic spheres", "by_charge": {"+1": {"nearest_atoms_Å": {"Al": [2.65, 2.68, 2.69, 2.76], "Sb": [2.88, 2.91, 2.98, 3.01], "As": [2.93, 2.99]}, "largest_move_of_a_host_atom_Å": 0.13, "the_cell's_moment_μB": 3, "moment_on_the_guest_μB": 2.79, "highest_filled_orbital": {"eV": 0.05, "percent_on_the_guest": 84}, "lowest_empty_orbital": {"eV": 1.14, "percent_on_the_guest": 73}}, "0": {"no_atom_moved_in_this_functional": true, "nearest_atoms_Å": {"Al": [2.61, 2.62, 2.64, 2.64], "Sb": [2.93, 2.94, 2.94, 2.96], "As": [2.94, 2.98]}, "largest_move_of_a_host_atom_Å": 0.03, "the_cell's_moment_μB": 2, "moment_on_the_guest_μB": 2.26, "highest_filled_orbital": {"eV": 0.78, "percent_on_the_guest": 83}, "lowest_empty_orbital": {"eV": 1.38, "percent_on_the_guest": 20}}}}, "HSE06": {"moments_and_shares": "Hirshfeld's and Voronoi's, in our DFT code", "by_charge": {"+1": {"is_settled": false, "nearest_atoms_Å": {"Al": [2.66, 2.68, 2.71, 2.76], "Sb": [2.89, 2.92, 2.98, 3.0], "As": [2.93, 2.97]}, "largest_move_of_a_host_atom_Å": 0.14, "the_cell's_moment_μB": 3, "moment_on_the_guest_μB": 2.82, "highest_filled_orbital": {"eV": -0.3, "percent_on_the_guest": 42}, "lowest_empty_orbital": {"eV": 1.63, "percent_on_the_guest": 8}}}}, "DD-RSH-CAM": {"moments_and_shares": "Hirshfeld's and Voronoi's, in our DFT code", "by_charge": {"+2": {"nearest_atoms_Å": {"Al": [2.75, 2.76, 2.82, 2.82], "As": [2.89, 2.98], "Sb": [2.94, 2.94, 2.95, 2.96]}, "largest_move_of_a_host_atom_Å": 0.16, "the_cell's_moment_μB": 4, "moment_on_the_guest_μB": 3.69, "highest_filled_orbital": {"eV": -0.43, "percent_on_the_guest": 1}, "lowest_empty_orbital": {"eV": 1.44, "percent_on_the_guest": 14}}, "+1": {"nearest_atoms_Å": {"Al": [2.67, 2.69, 2.72, 2.77], "Sb": [2.91, 2.93, 2.99, 3.01], "As": [2.93, 2.97]}, "largest_move_of_a_host_atom_Å": 0.15, "the_cell's_moment_μB": 3, "moment_on_the_guest_μB": 3.0, "highest_filled_orbital": {"eV": -0.24, "percent_on_the_guest": 47}, "lowest_empty_orbital": {"eV": 1.7, "percent_on_the_guest": 7}}}}}, "structure": {"host": {"relaxed_in": "r²SCAN+rVV10", "relaxed_by": "our DFT code", "cell": {"a": 4.179, "c": 5.918}, "sites": [["Al", "2g", 0, 0.5, 0.2691], ["Sb", "1a", 0, 0, 0], ["As", "1c", 0.5, 0.5, 0.5]], "starting_structure": "an ordered model of a disordered alloy, made by putting other elements into a structure from the Materials Project or the Crystallography Open Database and relaxing it with the learned potential PET-OMat"}, "defect_in_r²SCAN+rVV10": {"supercell_vectors_Å": [[-4.179, -8.358, -5.918], [4.179, -8.358, 5.918], [-8.358, 4.179, 5.918]], "the_16_nearest_atoms_from_the_guest_by_charge_Å": {"+1": [["Al", 2.12, 0.06, 1.59], ["Al", -2.13, 0.06, 1.63], ["Al", 0.01, 2.13, -1.65], ["Al", 0.02, -2.15, -1.73], ["Sb", -2.05, -2.03, -0.04], ["Sb", 2.07, -2.05, -0.05], ["As", 0.0, 0.04, 2.93], ["Sb", -2.08, 2.13, -0.03], ["As", 0.01, 0.01, -2.99], ["Sb", 2.13, 2.13, -0.06], ["Al", 0.01, -2.08, 4.29], ["Al", -0.01, 2.15, 4.29], ["Al", -2.09, 0.04, -4.37], ["Al", 2.12, 0.03, -4.36], ["Al", -2.07, -4.14, 1.57], ["Al", 2.08, -4.15, 1.56]], "0": [["Al", -2.07, 0.0, 1.59], ["Al", 2.08, 0.01, 1.58], ["Al", 0.01, 2.08, -1.62], ["Al", 0.0, -2.08, -1.63], ["Sb", -2.07, 2.08, -0.01], ["Sb", 2.08, -2.07, -0.02], ["Sb", -2.08, -2.08, -0.01], ["As", 0.01, 0.0, 2.94], ["Sb", 2.09, 2.09, -0.02], ["As", 0.0, 0.01, -2.98], ["Al", -0.01, 2.1, 4.3], ["Al", 0.0, -2.1, 4.3], ["Al", 2.1, 0.0, -4.34], ["Al", -2.1, 0.01, -4.34], ["Al", 2.07, -4.17, 1.58], ["Al", -2.06, 4.18, 1.58]]}}}, "notes": {"on all the methods": ["Charges from +4 to −4 were calculated, in a supercell of 48 atoms whose images lie 11.1 Å apart. There, at one mean-value k-point, away from Γ, VASP relaxed 165 defect structures with PBEsol, and then, with r²SCAN+rVV10, the best at each charge that the defect held. A relaxation stops, often at its first step in the second functional, once it is predicted to gain under 4 meV more in the first or 8 meV in the second (16 after its first step), and that gain is counted. One that runs out of steps may have up to 50 meV left. The size correction (after Kumagai and Oba) uses a static permittivity of 11.1 to 11.2 by axis. Of the structures in PBEsol, 96 began from random places, at charges of +2, +1, 0 and −1, and three of these came to no usable end. An earlier best structure at each such charge was also relaxed further in PBEsol, towards a tolerance of 0.2 meV. Where PBEsol left other forms near the best there, the lowest few were relaxed in r²SCAN+rVV10 too. Last, three in PBEsol began from the best structure of a nearby charge. That stage found no clearly lower state that is counted.", "Only its likeliest places and some random ones were calculated, so a lower one may have been missed.", "A guest that takes a host atom's site, and leaves that atom between the others, can count as this defect too, but the search often misses such forms. The values aren't compared with those of the two as separate defects, which may cost less.", "Only the nearest neighbours are listed, so longer bonds may be left out.", "Every value leaves out spin–orbit coupling, which in r²SCAN+rVV10 narrows the host's gap by 0.17 eV (17%).", "The host was relaxed with its symmetry kept. On a coarser k-mesh that both codes took, VASP's gap with the supercell's PAW files differs from our DFT code's in HSE06 by +0.025 eV (+1.9%), and in DD-RSH-CAM by +0.101 eV (+7.2%). The conduction-band bottom is set by our DFT code's gap, so depths below it from VASP's cells would change by as much against VASP's own.", "DD-RSH-CAM's share of exact exchange comes from the electronic permittivity in r²SCAN, and wasn't made self-consistent. Fitted to the screening in the random-phase approximation on r²SCAN's bands, its inverse range is 1.17 Å⁻¹.", "The search can still miss a lower structure. In 91 settled defects of a random sample, twelve further random starting structures at each charge that they held lowered the least energy at some Fermi level by over 0.1 eV in 11, in r²SCAN's first supercell. The median of those falls was 0.4 eV (17% of the gap), and the largest 1.9 eV. Counting unstable charges too, 27 of 424 states fell by over 0.1 eV. This record's search had one more round than was tested there, and how often that still misses a structure wasn't measured.", "To scale any error here, 0.1 eV is 7.5% of this crystal's gap in HSE06. The tests and other runs of ours that the methods' notes cite mostly used earlier builds of the programs."], "on r²SCAN+rVV10": ["Aligned by the mean electrostatic potential, HSE06's valence-band top lies 0.25 eV below r²SCAN+rVV10's, and its conduction-band bottom 0.06 eV above r²SCAN+rVV10's, whose gap is 1.02 eV with the supercell's settings. Unless it is said below, a deep level stays put while those edges move, so its depth changes by that edge's shift.", "With r²SCAN+rVV10, VASP also relaxed the states that are stable or nearly so in a larger supercell, of 96 atoms whose images lie 14.5 Å apart, and corrected them likewise. That changed their energies by −0.04 eV at +2, −0.02 eV at +1 and +0.04 eV at 0. In that cell they and the perfect crystal were last relaxed with four k-points in place of one, which by itself changed their energies by up to 0.02 eV. The results include those changes, while the structures and the relaxation that follows a capture are the first cell's. Any other charge takes the change of the nearest one that was repeated. Counting from the valence-band top, the first cell alone gave (+1/0) at 1.06 eV.", "No negative state was found to be stable in the gap (though the crossing (0/−1) lies only 0.44 eV inside the conduction band).", "At a charge of +1, with three unpaired electrons and 96% of the atoms' spin on one Fe, it has 4 Al at 2.65 to 2.76 Å, 4 Sb at 2.88 to 3.01 Å and 2 As at 2.93 to 2.99 Å. At a charge of 0, with two unpaired electrons and 97% of the atoms' spin on one Fe, it has 4 Al at 2.61 to 2.64 Å, 4 Sb at 2.93 to 2.96 Å and 2 As at 2.94 to 2.98 Å.", "These energies put the crystal 37 meV per atom above its competing phases of other formulas, so it is taken as level with them, which narrows the chemical potentials' range or fixes them. From its element at 0 K, whatever else that would form, it costs 0.10 eV less.", "At a charge of 0 the defect can capture a hole from the valence-band top, which frees 1.12 eV. The atoms then move, by 1.7 amu^½ Å in mass-weighted distance, and give 0.17 eV to phonons, so the emission peaks at 0.95 eV. Of that relaxation, 0.04 eV is the correction for the cell's size, mostly for the ions' polarisation beyond it. The motion and its forces are only those within the cell. By the forces that set off that motion, the phonons' mean energy is 33 meV, and so the Huang–Rhys factor is 5.0. That makes the band 0.17 eV wide at half its height in the cold, and 0.23 eV at 300 K. The two states' parabolas cross 1.4 eV up, which is the classical barrier to capture without light. Any error in HSE06's gap passes into these energies. Stiff modes rule the phonons' mean energy, so the Huang–Rhys factor is a lower bound. This isn't the light of a transition within Fe's own d or f shells, which wasn't calculated. In our tests of an earlier version of this method in GaN, emission peaks were 0.15 to 0.9 eV too low, or 4 to 26% of its gap.", "Where Fe has a partly filled d or f shell, its levels are less sure, since r²SCAN misplaces such a shell.", "With the Fermi level at the valence-band top, the formation energy is 5.92 eV at a charge of −2, 8.31 eV at −3 and 11.10 eV at −4. By these runs those charges are never stable, and in a larger cell the defect may not keep them.", "At a charge of −1, where it isn't stable, the last carriers may be the band's own, which only so small a cell holds near the defect.", "The chemical potentials rest on energies at 0 K in r²SCAN+rVV10, by our DFT code, of the elements, the host and any competing phases, each relaxed within its symmetry and searched for lower magnetic states in small cells. Those phases were picked from lists of known and predicted crystals by earlier calculations and learned potentials' estimates, so one may have been missed. Unmeasured cells that seem to be only the host with a little of the guest weren't counted.", "The potentials depend on a compound of which our lists have no measured structure. If it isn't really so stable, the defect would usually cost less."], "on HSE06": ["Our DFT code then relaxed the perfect cell and nine of the defect's structures in HSE06, on the same lattice but without dispersion forces. The perfect cell's atoms moved by up to 0.01 Å, which gained 0.01 eV, and the defect's structures were given the same moves beforehand. The valence-band top and the gap of 1.34 eV are HSE06's by our DFT code for the crystal's own cell, whose atoms were relaxed likewise, but on a k-mesh and with its symmetry kept. That widened the gap by 0.01 eV.", "At each structure's end our DFT code searched for a lower electronic state, with the net spin free. The atoms were held in that search, so it can miss a state that is lower only once they have moved. At a charge of −3 it found a state 0.06 eV lower, with a net moment of 1.0 μB, which isn't counted, since a carrier is in a band or a wide orbital there, which gains too much by exchange with itself in so small a cell. At a charge of −4 it found a state 0.27 eV lower, with a net moment of 0.0 μB, which isn't counted, since a carrier is in a band or a wide orbital there, which gains too much by exchange with itself in so small a cell.", "With r²SCAN+rVV10, VASP also relaxed the states that are stable or nearly so in a larger supercell, of 96 atoms whose images lie 14.5 Å apart, and corrected them likewise. That changed their energies by −0.04 eV at +2, −0.02 eV at +1 and +0.04 eV at 0. In that cell they and the perfect crystal were last relaxed with four k-points in place of one, which by itself changed their energies by up to 0.02 eV. HSE06 wasn't run in that cell, and its energies at those charges are given the same changes. Any other charge takes the change of the nearest one that was repeated.", "As the Fermi level rises through the gap, the defect's charge goes from +1 to 0. (+1/0) isn't settled: at a charge of 0, a further electron may well be held like the one before it, but this method can't show by how much. It isn't known whether the defect can turn negative.", "Counting from the valence-band top, the study from r²SCAN+rVV10's energies, in HSE06's gap of 1.33 eV on r²SCAN's structure, has (+1/0) at 1.12 eV.", "At a charge of +1, with three unpaired electrons and 94% of the atoms' spin on one Fe, it has 4 Al at 2.66 to 2.76 Å, 4 Sb at 2.89 to 3.00 Å and 2 As at 2.93 to 2.97 Å.", "The defect's own relaxation in HSE06 gained 0.02 eV at +2, 0.01 eV at +1, 0.01 eV at 0, 0.11 eV at −1, 0.03 eV at −2, 0.03 eV at −3 and 0.04 eV at −4.", "Where Fe has a partly filled d or f shell, its levels are less sure, since its starting structures and spins come from semilocal functionals, and a hybrid too can misplace such a shell.", "These further numbers aren't settled. By HSE06's own states, at +2, +1, 0, −1, −2, −3 and −4, (+1/0) lies 0.10 eV inside the conduction band. The energy of so spread an electron depends on the cell. At its one k-point, the perfect crystal's lowest empty level lies 0.49 eV above the conduction-band bottom, and the electron gains up to 0.11 eV by exchange with itself."], "on DD-RSH-CAM": ["Our DFT code then relaxed the perfect cell and nine of the defect's structures in DD-RSH-CAM, on the same lattice but without dispersion forces. The perfect cell's atoms moved by up to 0.01 Å, which gained 0.00 eV, and the defect's structures were given the same moves beforehand. The valence-band top and the gap of 1.42 eV are DD-RSH-CAM's by our DFT code for the crystal's own cell, whose atoms were relaxed likewise, but on a k-mesh and with its symmetry kept. That widened the gap by 0.01 eV. DD-RSH-CAM's share of exact exchange falls from 100% at short range to 11% at long range, which is the inverse of the crystal's electronic permittivity, and is half way between at 0.4 Å.", "At each structure's end our DFT code searched for a lower electronic state, with the net spin free. The atoms were held in that search, so it can miss a state that is lower only once they have moved. At a charge of −1 it found a state 0.24 eV lower, with a net moment of 3.0 μB, which isn't counted, since a carrier is in a band or a wide orbital there, which gains too much by exchange with itself in so small a cell.", "With r²SCAN+rVV10, VASP also relaxed the states that are stable or nearly so in a larger supercell, of 96 atoms whose images lie 14.5 Å apart, and corrected them likewise. That changed their energies by −0.04 eV at +2, −0.02 eV at +1 and +0.04 eV at 0. In that cell they and the perfect crystal were last relaxed with four k-points in place of one, which by itself changed their energies by up to 0.02 eV. DD-RSH-CAM wasn't run in that cell, and its energies at those charges are given the same changes. Any other charge takes the change of the nearest one that was repeated.", "As the Fermi level rises through the gap, the defect's charge goes from +2 to +1, then 0. (+2/+1) lies 0.80 eV above the valence-band top and 0.62 eV below the conduction-band bottom. (+1/0) isn't settled: at a charge of 0, a further electron may well be held like the one before it, but this method can't show by how much. It isn't known whether the defect can turn negative.", "Counting from the valence-band top, the study from r²SCAN+rVV10's energies, in HSE06's gap of 1.3 eV, has (+1/0) at 1.12 eV. That puts (+1/0) 0.21 eV below HSE06's conduction-band bottom.", "At a charge of +2, with four unpaired electrons and 92% of the atoms' spin on one Fe, it has 4 Al at 2.75 to 2.82 Å, 2 As at 2.89 to 2.98 Å and 4 Sb at 2.95 Å. At a charge of +1, with three unpaired electrons and 97% of the atoms' spin on one Fe, it has 4 Al at 2.67 to 2.77 Å, 4 Sb at 2.91 to 3.01 Å and 2 As at 2.93 to 2.97 Å.", "In DD-RSH-CAM some of the charge is in a band at a charge of −2, −3 and −4, so those are left out.", "The defect's own relaxation in DD-RSH-CAM gained 0.05 eV at +2, 0.02 eV at +1, 0.02 eV at 0 and 0.96 eV at −1.", "At a charge of +1 the defect can capture a hole from the valence-band top, which frees 0.80 eV. The atoms then move, by 1.7 amu^½ Å in mass-weighted distance, and give 0.17 eV to phonons, so the emission peaks at 0.63 eV. Of that relaxation, 0.04 eV is the correction for the cell's size, mostly for the ions' polarisation beyond it. The motion and its forces are only those within the cell. By the forces that set off that motion, the phonons' mean energy is 37 meV, and so the Huang–Rhys factor is 4.7. That makes the band 0.19 eV wide at half its height in the cold, and 0.24 eV at 300 K. The two states' parabolas cross 0.57 eV up, which is the classical barrier to capture without light. Any error in DD-RSH-CAM's gap passes into these energies. Stiff modes rule the phonons' mean energy, so the Huang–Rhys factor is a lower bound. This isn't the light of a transition within Fe's own d or f shells, which wasn't calculated. This hybrid's light, as it's calculated here, wasn't checked against measurement.", "Where Fe has a partly filled d or f shell, its levels are less sure, since its starting structures and spins come from semilocal functionals, and a hybrid too can misplace such a shell.", "These further numbers aren't settled. By DD-RSH-CAM's own states, at +2, +1, 0, −1, −2, −3 and −4, (+1/0) lies 0.02 eV inside the conduction band. The energy of so spread an electron depends on the cell. At its one k-point, the perfect crystal's lowest empty level lies 0.47 eV above the conduction-band bottom, and the electron gains up to 0.18 eV by exchange with itself."]}, "run_times": ["HSE06 single point, with a search for lower states, in our DFT code (48 atoms): 538 s on 8 vCPUs (Intel Xeon).", "HSE06 relaxation, with a search for lower states, in our DFT code, 10 runs (48 to 49 atoms): 164 to 2,065 s each on 8 vCPUs (AMD EPYC, Intel Xeon).", "HSE06 band edges of the host in our DFT code, 2 runs (4 atoms): 13 s each on 16 vCPUs (Intel Xeon).", "HSE06 relaxation of the host's own cell in our DFT code (4 atoms): 9 s on 8 vCPUs (AMD EPYC).", "DD-RSH-CAM single point, with a search for lower states, in our DFT code, 2 runs (48 to 49 atoms): 689 to 2,290 s each on 8 vCPUs (AMD EPYC, Intel Xeon).", "DD-RSH-CAM relaxation, with a search for lower states, in our DFT code, 11 runs (48 to 49 atoms): 318 to 11,673 s each on 8 vCPUs (AMD EPYC, Intel Xeon).", "DD-RSH-CAM band edges of the host in our DFT code, 2 runs (4 atoms): 14 to 16 s each on 16 vCPUs (Intel Xeon).", "DD-RSH-CAM relaxation of the host's own cell in our DFT code (4 atoms): 16 s on 8 vCPUs (Intel Xeon).", "HSE06 single point of a reference in our DFT code (1 atoms): 43 s on 8 vCPUs (AMD EPYC).", "r²SCAN+rVV10 single point, with a search for lower states, in our DFT code, 3 runs (48 to 49 atoms): 62 to 203 s each on 8 vCPUs (AMD EPYC, Intel Xeon).", "r²SCAN+rVV10 single point of a reference in our DFT code (1 atoms): 4 s on 8 vCPUs (AMD EPYC)."]}